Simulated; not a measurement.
{"material": "Pbam Ru₅Si₃(010) on I4/mmm Gd₂BiO₂(001)", "family": "joints between two conductors", "design": {"substrate": "Gd2BiO2", "film": "Ru5Si3", "fit": 1}, "method": "One abrupt interface between two stoichiometric slabs in vacuum, at 0 K, with the film strained to the substrate. Indices are on the axes of each space group's standard setting. Each crystal was relaxed beforehand in r²SCAN+rVV10 in VASP. The learned potential PET-MAD ranked its faces and endings, and with D3 chose the arrangement, and but for magnetic metals and some other magnets set the film's thinning and inner displacements and each slab's far face, which DFT holds as they are. r²SCAN+rVV10 in our DFT code (PAW, 480 eV, dipole correction) relaxed up to 6 Å on each side of the interface, and the same atoms of each slab alone, for up to three pairs of endings. The values are those of the pair with the highest work of separation less the cost of its two cuts, which is the potential's less what the bare slabs gain in DFT.", "check_against_measurements": {"summary": "The works were compared with published values for 30 pairs. The 6 pairs of solid elements, whose values rest on estimated surface energies, were 0.27 J/m² off (root mean square), but the 24 of a metal on a carbide, nitride or boride, mostly measured as liquid drops and then raised by 28% (the median by which the solid metals' calculated surface energies exceed their liquids' measured surface tensions), were 1.3 J/m² too high on average, and their differences hardly beat predicting none (1.15 against 1.26 J/m²). The work functions of 41 faces, nearly all of elements, were 0.31 eV off, and 0.11 eV too low on average. Works between other compounds, and the distance, are unchecked. About a fifth of the library was added after this comparison: most of its magnets, ordered alloys and semimetals, every crystal of over 24 atoms, and those with Pr, Nd or a noble gas.", "properties": {"work of separation": {"bar": "missed, with an error in a change of 1.18 J/m², against a bar of 0.45 and 1.44 for predicting no change", "least_change_taken_as_resolved": "1.45 J/m²"}, "contact potential": {"bar": "missed, with an error in a change of 0.41 eV, against a bar of 0.30 and 0.82 for predicting no change", "least_change_taken_as_resolved": "0.45 eV"}}}, "known_limit": "Where our DFT code holds a lanthanide's 4f shell in the core, it uses pslibrary's PAW files with an added f projector. That projector was set by agreement with VASP, so a repeat in VASP isn't wholly independent.", "warnings": ["The 4f electrons of Gd are held in the core, as for a trivalent atom, by pslibrary's PAW files with an added f projector that was set by agreement with VASP.", "Nothing tests how far the two crystals would react in time, or whether this interface could be grown. Other faces, endings or oxygen contents can give very different values."], "substrate": {"formula": "Gd2BiO2", "space_group": "I4/mmm", "lattice_lengths_A": [3.882, 3.882, 13.511], "face": "(001)", "cells_in_the_ending": 1, "outer_planes_before_relaxing": "Gd, O₂ at 1.1 Å, Gd at 2.3 Å", "on_the_relaxed_bare_face": "each element's outermost atom lies at a depth of 0.0 Å for Gd, 1.0 Å for O and 4.3 Å for Bi", "bare_work_function_eV": 4.02}, "film": {"formula": "Ru5Si3", "space_group": "Pbam", "lattice_lengths_A": [5.232, 9.775, 4.016], "face": "(010)", "cells_in_the_ending": 1, "outer_planes_before_relaxing": "RuSi, Ru at 1.2 Å, Ru at 1.6 Å, RuSi at 2.6 Å", "on_the_relaxed_bare_face": "each element's outermost atom lies at a depth of 0.0 Å for Ru and 0.1 Å for Si", "note": "The lattice lengths are the unstrained crystal's, and the bare levels the strained film's.", "bare_work_function_eV": 4.75}, "fit": "3 cells of Ru₅Si₃(010) on 4 of Gd₂BiO₂(001), with [001] along [010], in 60.3 Å² and 112 atoms; the film is strained by −1.1% and −3.3% in the plane and +2.8% along its normal", "values": {"work_of_separation_J_per_m2": 3.04, "shortest_distance_across_A": 3.07, "contact_potential_eV": 0.74}, "standard_errors": {"contact_potential_eV": 0.08, "shortest_distance_across_A": 0.01}, "definitions": {"work_of_separation_J_per_m2": "The energy to part the interface into two relaxed slabs, with the film still strained.", "shortest_distance_across_A": "The shortest distance between an atom of the substrate and one of the film.", "contact_potential_eV": "The film's work function less the substrate's, on the bare faces that join.", "standard_errors": "Rough allowances for tied endings, a field in a slab, charge in r²SCAN's bands or a semimetal's gap on the k-mesh. They aren't statistical, and leave out the method's own error."}, "search": ["the learned potential PET-MAD, with D3's dispersion, relaxed 48 placings of 6 pairs of endings, and has a work of separation of 3.16 J/m² for this one", "Gd₂BiO₂ ends, before relaxing and in one cell of its face, in Gd, O₂ at 1.1 Å, Gd at 2.3 Å", "Ru₅Si₃ ends, before relaxing and in one cell of its face, in RuSi, Ru at 1.2 Å, Ru at 1.6 Å, RuSi at 2.6 Å", "the potential has no spin, and was given Y in place of Gd"], "other_endings": ["in the same DFT with Ru₅Si₃ ending in RuSi, RuSi at 1.2 Å, Ru at 2.2 Å, Ru at 2.7 Å, which ranks 0.04 J/m² behind: contact potential +0.57 eV and work of separation 3.04 J/m², with a bare work function of 4.59 eV for Ru₅Si₃ and Si–Gd nearest across (its joined cell's furthest atom, of Ru, moved 0.25 Å)", "in the same DFT with Ru₅Si₃ ending in RuSi, RuSi at 1.3 Å, RuSi at 2.5 Å, which ranks 0.13 J/m² behind: contact potential +0.74 eV and work of separation 3.16 J/m², with a bare work function of 4.76 eV for Ru₅Si₃ and Si–Gd nearest across (its joined cell's furthest atom, of Si, moved 0.49 Å)", "another pair of endings ties with the first, in this ranking or in the potential's alone, so its values could have come first"], "bonding": "shortest distance across 3.07 Å (Ru–Gd, the film's atom first); contacts within 1.17 times their covalent radii and 0.7 Å of both atoms' shortest: Ru–Gd 16.6 per nm² at 3.07–3.59 Å, Si–Gd 10.0 per nm² at 3.15–3.51 Å", "structure": {"cell_A": [[3.882, 0.0, 0.0], [0.0, 15.528, 0.0], [0.0, 0.0, 40.32]], "symbols": "Bi Gd O O Gd Bi Gd O O Gd Bi Gd O O Gd Bi Gd O O Gd Bi Gd O O Gd Bi Gd O O Gd Bi Gd O O Gd Bi Gd O O Gd Ru Si Ru Si Ru Ru Si Ru Ru Si Ru Si Ru Ru Si Ru Ru Si Ru Si Ru Ru Si Ru Ru Si Ru Si Ru Ru Si Ru Ru Si Ru Si Ru Ru Si Ru Ru Si Ru Si Ru Ru Si Ru Ru Si Ru Si Ru Ru Si Ru Ru Si Ru Si Ru Ru Si Ru Ru Si Ru Si Ru Ru Si Ru", "substrate_atoms": 40, "positions_from_the_learned_potential_A": [[3.87, 3.88, 6.62], [1.93, 1.94, 9.08], [1.93, 3.88, 10.19], [3.87, 1.94, 10.19], [3.87, 3.88, 11.27], [1.94, 1.94, 13.47], [3.88, 0.01, 15.65], [3.88, 1.97, 16.7], [1.94, 3.93, 16.77], [1.94, 1.97, 17.78], [3.87, 7.76, 6.62], [1.93, 5.82, 9.08], [1.93, 7.77, 10.19], [3.87, 5.82, 10.19], [3.87, 7.77, 11.27], [1.94, 5.82, 13.47], [3.88, 3.95, 15.68], [3.88, 5.85, 16.83], [1.94, 7.77, 16.83], [1.94, 5.83, 17.95], [3.87, 11.65, 6.62], [1.93, 9.71, 9.08], [1.93, 11.65, 10.19], [3.87, 9.71, 10.19], [3.87, 11.65, 11.27], [1.94, 9.71, 13.47], [3.88, 7.78, 15.73], [3.88, 9.72, 16.77], [1.94, 11.66, 16.83], [1.94, 9.7, 17.92], [3.87, 15.53, 6.62], [1.93, 13.59, 9.08], [1.93, 0.0, 10.19], [3.87, 13.59, 10.19], [3.87, 0.0, 11.27], [1.94, 13.59, 13.47], [3.88, 11.64, 15.7], [3.88, 13.6, 16.72], [1.94, 0.02, 16.77], [1.94, 13.62, 17.85], [1.94, 2.84, 33.57], [1.94, 5.3, 33.7], [3.88, 0.95, 32.72], [3.88, 3.35, 32.26], [1.94, 4.56, 31.4], [1.94, 1.95, 30.97], [3.88, 0.77, 30.19], [3.88, 3.57, 29.8], [1.94, 5.32, 28.72], [1.94, 2.73, 28.7], [3.88, 1.87, 27.63], [3.88, 4.65, 27.32], [1.94, 3.51, 26.45], [1.94, 0.93, 25.97], [3.88, 2.06, 25.15], [3.88, 4.46, 24.82], [1.94, 2.71, 23.75], [1.94, 5.33, 23.73], [3.88, 1.06, 22.56], [3.88, 3.49, 22.48], [1.94, 4.52, 21.48], [1.94, 1.93, 20.82], [3.88, 0.45, 20.2], [3.88, 3.28, 20.03], [1.94, 13.19, 33.57], [1.94, 0.12, 33.7], [3.88, 11.3, 32.72], [3.88, 13.71, 32.26], [1.94, 14.91, 31.4], [1.94, 12.3, 30.97], [3.88, 11.12, 30.19], [3.88, 13.92, 29.8], [1.94, 0.14, 28.72], [1.94, 13.08, 28.7], [3.88, 12.23, 27.63], [3.88, 15.0, 27.32], [1.94, 13.87, 26.45], [1.94, 11.28, 25.97], [3.88, 12.45, 25.17], [3.88, 14.86, 24.79], [1.94, 13.06, 23.74], [1.94, 0.18, 23.69], [3.88, 11.41, 22.58], [3.88, 13.9, 22.55], [1.94, 14.89, 21.45], [1.94, 12.26, 20.85], [3.88, 10.78, 20.26], [3.88, 13.53, 20.18], [1.94, 8.01, 33.57], [1.94, 10.47, 33.7], [3.88, 6.13, 32.72], [3.88, 8.53, 32.26], [1.94, 9.73, 31.4], [1.94, 7.12, 30.97], [3.88, 5.95, 30.19], [3.88, 8.74, 29.8], [1.94, 10.5, 28.72], [1.94, 7.9, 28.7], [3.88, 7.05, 27.63], [3.88, 9.82, 27.32], [1.94, 8.69, 26.45], [1.94, 6.1, 25.97], [3.88, 7.28, 25.18], [3.88, 9.67, 24.79], [1.94, 7.89, 23.74], [1.94, 10.52, 23.7], [3.88, 6.21, 22.65], [3.88, 8.67, 22.49], [1.94, 9.69, 21.45], [1.94, 7.1, 20.91], [3.88, 5.66, 20.34], [3.88, 8.34, 20.05]], "relaxed_positions_A": [[3.87, 3.88, 6.62], [1.93, 1.94, 9.08], [1.93, 3.88, 10.19], [3.87, 1.94, 10.19], [3.87, 3.88, 11.27], [1.94, 1.94, 13.47], [3.88, -0.01, 15.67], [3.88, 1.95, 16.76], [1.94, 3.9, 16.83], [1.94, 1.96, 17.88], [3.87, 7.76, 6.62], [1.93, 5.82, 9.08], [1.93, 7.77, 10.19], [3.87, 5.82, 10.19], [3.87, 7.77, 11.27], [1.94, 5.82, 13.47], [3.88, 3.92, 15.69], [3.88, 5.84, 16.85], [1.94, 7.77, 16.87], [1.94, 5.83, 17.98], [3.87, 11.65, 6.62], [1.93, 9.71, 9.08], [1.93, 11.65, 10.19], [3.87, 9.71, 10.19], [3.87, 11.65, 11.27], [1.94, 9.71, 13.47], [3.88, 7.78, 15.72], [3.88, 9.71, 16.84], [1.94, 11.63, 16.88], [1.94, 9.69, 18.0], [3.87, 15.53, 6.62], [1.93, 13.59, 9.08], [1.93, 0.0, 10.19], [3.87, 13.59, 10.19], [3.87, 0.0, 11.27], [1.94, 13.59, 13.47], [3.88, 11.63, 15.71], [3.88, 13.58, 16.77], [1.94, 0.0, 16.84], [1.94, 13.59, 17.93], [1.94, 2.87, 33.73], [1.94, 5.32, 33.87], [3.88, 0.98, 32.89], [3.88, 3.38, 32.43], [1.94, 4.58, 31.57], [1.94, 1.98, 31.14], [3.88, 0.8, 30.35], [3.88, 3.6, 29.97], [1.94, 5.35, 28.89], [1.94, 2.75, 28.87], [3.88, 1.9, 27.8], [3.88, 4.67, 27.49], [1.94, 3.54, 26.62], [1.94, 0.95, 26.14], [3.88, 2.13, 25.37], [3.88, 4.51, 24.97], [1.94, 2.71, 23.9], [1.94, 5.34, 23.86], [3.88, 1.05, 22.74], [3.88, 3.54, 22.7], [1.94, 4.51, 21.6], [1.94, 1.92, 21.02], [3.88, 0.42, 20.37], [3.88, 3.15, 20.23], [1.94, 13.22, 33.73], [1.94, 0.15, 33.87], [3.88, 11.33, 32.89], [3.88, 13.73, 32.43], [1.94, 14.93, 31.57], [1.94, 12.33, 31.14], [3.88, 11.15, 30.35], [3.88, 13.95, 29.97], [1.94, 0.17, 28.89], [1.94, 13.1, 28.87], [3.88, 12.25, 27.8], [3.88, 15.02, 27.49], [1.94, 13.89, 26.62], [1.94, 11.3, 26.14], [3.88, 12.49, 25.36], [3.88, 14.88, 24.96], [1.94, 13.07, 23.88], [1.94, 0.16, 23.84], [3.88, 11.4, 22.77], [3.88, 13.9, 22.7], [1.94, 14.88, 21.57], [1.94, 12.25, 21.07], [3.88, 10.77, 20.42], [3.88, 13.44, 20.3], [1.94, 8.04, 33.73], [1.94, 10.5, 33.87], [3.88, 6.15, 32.89], [3.88, 8.56, 32.43], [1.94, 9.76, 31.57], [1.94, 7.15, 31.14], [3.88, 5.97, 30.35], [3.88, 8.77, 29.97], [1.94, 10.52, 28.89], [1.94, 7.93, 28.87], [3.88, 7.08, 27.8], [3.88, 9.85, 27.49], [1.94, 8.72, 26.62], [1.94, 6.13, 26.14], [3.88, 7.31, 25.37], [3.88, 9.68, 24.97], [1.94, 7.89, 23.9], [1.94, 10.5, 23.86], [3.88, 6.21, 22.77], [3.88, 8.69, 22.68], [1.94, 9.69, 21.59], [1.94, 7.1, 21.02], [3.88, 5.6, 20.45], [3.88, 8.31, 20.23]], "largest_force_eV_per_A": 0.059}, "run_times": ["structure search with the learned potential PET-MAD and D3 (112 atoms): 134 s on 16 vCPUs (Intel Xeon).", "r²SCAN+rVV10 relaxation of a slab in our DFT code, 4 runs (40 to 112 atoms): 569 to 2,705 s each on 16 vCPUs (Intel Xeon).", "r²SCAN+rVV10 single point of a slab in our DFT code, 4 runs (40 to 112 atoms): 234 to 1,038 s each on 16 vCPUs (Intel Xeon).", "r²SCAN+rVV10 relaxation of a slab in our DFT code, 3 runs (72 atoms): 250 to 327 s each on 16 vCPUs (Intel Xeon).", "r²SCAN+rVV10 single point of a slab in our DFT code, 3 runs (72 atoms): 66 to 83 s each on 16 vCPUs (Intel Xeon)."]}